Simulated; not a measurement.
{"formula": "C18H15ClN2O2S", "space_group": "P-1", "property": "Bader charges", "method": {"name": "r²SCAN+rVV10, with Bader's analysis of the density", "program": "our DFT code", "known_error": "In our tests on over 100 crystals, our DFT code's and VASP's mean charges of an element differed by 0.01 e in the median, and by about 0.3 e at most, in perchlorates, where our DFT code's match a calculation with all the electrons."}, "notes": ["Sites are numbered by element in the order of the structure's list, and are given only where an element's atoms differ by 0.05 e or more.", "A Bader charge is not an oxidation state: in a salt it's usually smaller, and in an alloy it also counts how the atoms share the space.", "Our own script averages the atoms' charges, and gives any maximum of the density on a bond between two like atoms of a non-metal or metalloid to those atoms.", "The remaining notes are on the crystal's structure and ground state.", "In a crystal of molecules, the gap in r²SCAN+rVV10 was typically 35 to 45% narrower than by G₀W₀ in our tests."], "values": {"mean_charges_e": {"C": 0.1, "H": 0.08, "O": -1.39, "N": -1.29, "S": 2.63, "Cl": -0.25}, "charges_of_unlike_sites_e": {"C1": 0.0, "C2": 0.01, "C3": -0.04, "C4": -0.02, "C5": -0.02, "C6": 0.03, "C7": -0.01, "C8": 0.57, "C9": -0.01, "C10": -0.02, "C11": 0.56, "C12": 0.63, "C13": -0.03, "C14": -0.02, "C15": 0.58, "C16": -0.23, "C17": -0.01, "C18": -0.22, "H1": 0.12, "H2": 0.05, "H3": 0.07, "H4": 0.12, "H5": 0.01, "H6": 0.08, "H7": 0.09, "H8": 0.04, "H9": 0.04, "H10": 0.11, "H11": 0.08, "H12": 0.09, "H13": 0.12, "H14": 0.1, "H15": 0.11}, "mean_basin_volumes_Å3": {"C": 10.1, "H": 6.4, "O": 18.9, "N": 16.0, "S": 6.8, "Cl": 33.2}}, "structure": {"cell": {"a": 7.88, "b": 10.061, "c": 10.409, "alpha": 86, "beta": 83.6, "gamma": 81.45}, "sites": [["C", "2i", 0.0052, 0.2368, 0.3985], ["C", "2i", 0.0201, 0.2034, 0.2697], ["C", "2i", 0.0287, 0.5968, 0.3593], ["C", "2i", 0.0617, 0.5407, 0.24], ["C", "2i", 0.1009, 0.1057, 0.5947], ["C", "2i", 0.1152, 0.7512, 0.8035], ["C", "2i", 0.143, 0.1808, 0.4804], ["C", "2i", 0.1436, 0.6771, 0.5537], ["C", "2i", 0.166, 0.6208, 0.4244], ["C", "2i", 0.224, 0.0641, 0.6794], ["C", "2i", 0.2314, 0.5061, 0.1872], ["C", "2i", 0.2629, 0.6747, 0.7474], ["C", "2i", 0.2742, 0.4361, 0.0633], ["C", "2i", 0.312, 0.207, 0.448], ["C", "2i", 0.3321, 0.5828, 0.3632], ["C", "2i", 0.3897, 0.097, 0.6488], ["C", "2i", 0.4361, 0.1657, 0.5329], ["C", "2i", 0.4644, 0.1778, 0.8817], ["H", "2i", 0.0299, 0.9156, 0.3814], ["H", "2i", 0.0439, 0.4797, 0.8104], ["H", "2i", 0.1032, 0.3821, 0.5979], ["H", "2i", 0.134, 0.1394, 0.2298], ["H", "2i", 0.1582, 0.4224, 0.0205], ["H", "2i", 0.1919, 0.008, 0.7694], ["H", "2i", 0.3458, 0.2633, 0.3586], ["H", "2i", 0.3476, 0.3368, 0.0821], ["H", "2i", 0.3549, 0.4913, 0.993], ["H", "2i", 0.3739, 0.6404, 0.8004], ["H", "2i", 0.3326, 0.166, 0.9195], ["H", "2i", 0.4438, 0.5963, 0.4105], ["H", "2i", 0.4515, 0.8439, 0.0408], ["H", "2i", 0.433, 0.813, 0.4902], ["H", "2i", 0.4727, 0.278, 0.8363], ["O", "2i", 0.2931, 0.9178, 0.2929], ["O", "2i", 0.4801, 0.075, 0.1752], ["N", "2i", 0.2737, 0.637, 0.6268], ["N", "2i", 0.3648, 0.5279, 0.2487], ["S", "2i", 0.4617, 0.9426, 0.2347], ["Cl", "2i", 0.1029, 0.7913, 0.9643]], "relaxed_in": "r²SCAN+rVV10", "starting_structure": "a measured one from the Crystallography Open Database"}, "ground_state": {"method": "r²SCAN+rVV10", "program": "our DFT code", "energy_above_hull_meV_per_atom": 258, "magnetic_order": "none"}, "notes_on_the_results": {"notes": ["The basins leave out 4% of the cell, where the density is under 0.001 electrons per bohr³.", "The remaining notes are on the crystal's structure and ground state.", "Its volume ends 6% smaller than in the measured structure from which it began. The calculation leaves out thermal and zero-point expansion."]}, "run_times": {"this_property": ["Our DFT code, r²SCAN+rVV10 single point with Bader charges (78 atoms, 60 k-points): 33 s on 16 vCPUs (AMD EPYC)."]}}